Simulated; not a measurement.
{"formula": "Pb(OH)Cl", "space_group": "C2/m", "property": "lattice thermal conductivity", "of": {"temperature_K": 600}, "method": {"name": "the phonons' Boltzmann equation with three-phonon, four-phonon and isotope scattering, and wave-like tunnelling between branches, on forces from r²SCAN+rVV10", "program": "The DFT code, phono3py 4.13 and FourPhonon 1.3, with our own scripts for the force constants", "known_error": "In our tests near 300 K, some in PBEsol, crystals that were too anharmonic for this method or had imaginary modes came out at 0.3 to 4 times the measured value."}, "notes": ["Wavevectors q are in the reciprocal axes of the conventional cell.", "The vibrations are calculated without spin–orbit coupling, which can shift them with such heavy atoms.", "The remaining notes are on the crystal's structure and ground state.", "The gap in r²SCAN+rVV10 is typically 20 to 30% too narrow, by our tests.", "With spin–orbit coupling a gap in r²SCAN+rVV10 is usually too narrow, so it needn't be nearer the real one than the gap without."], "caution": "Some of these results are doubtful; see the notes after them.", "structure": {"cell": {"a": 10.811, "b": 3.996, "c": 7.202, "beta": 117.46}, "sites": [["Pb", "4i", 0.1716, 0, 0.2379], ["O", "4i", 0.2002, 0, 0.5875], ["H", "4i", 0.1177, 0, 0.6078], ["Cl", "4i", 0.4334, 0, 0.1928]], "relaxed_in": "r²SCAN+rVV10", "starting_structure": "a measured one from the Crystallography Open Database"}, "values": {"conductivity_W_per_m_K": null}, "ground_state": {"method": "r²SCAN+rVV10", "program": "dft", "energy_above_hull_meV_per_atom": 0, "magnetic_order": "none"}, "notes_on_the_results": {"notes": ["The conductivity isn't settled, since in displacements as large as thermal motion's at 600 K the cubic forces are 37.2% of the harmonic ones, and we trust force constants of the lattice at rest only up to 30%. The fitted force constants give no imaginary phonon.", "Its phonons' widths are on average 38.7% of their frequencies, counting none as over 100%, where we trust this perturbation theory only up to 8%. Without four-phonon scattering, whose calculated rates are unsure once they are so high, the mean width would be 9.2%. Much of the heat would pass by tunnelling between modes, which this method overestimates in a crystal of weakly bound layers, chains or molecules. The solution itself came to 0.79 W/(m K), as a mean over directions. That and the figures below may be far off, and count as no values. In our tests, crystals that were too anharmonic mostly came out at 0.4 to 0.9 times their measured conductivities, but CuI at 4 times. The force constants were fitted to the forces in 178 randomly displaced supercells, with Born charges found by perturbation theory with r²SCAN.", "By direction, the solution came to 1.48 W/(m K) along a, 0.54 along b and 0.72 along c, and its principal values are 0.33, 0.54 and 1.50. The lowest lies 8° from the normal to a and b. The lowest isn't settled, since much of it is tunnelling between modes, which this method overestimates across weakly bound layers or chains.", "The heat capacity is 2.10 MJ/(m³ K). In displacements as large as classical thermal motion's, the cubic forces are 37% of the harmonic ones. The strongest bonds set that figure, which says little of a loosely held atom. Over all the modes, most of which carry little heat, the phonons' widths are on average 38.7% of their frequencies, and would be 9.2% without four-phonon scattering. Four-phonon collisions make 49% of the scattering of those that carry the heat.", "Half of the heat is carried by phonons below 42 cm⁻¹, and nine tenths below 258, in a spectrum that reaches 3725 and whose widest gap runs from 746 to 3718. Half is carried by free paths of over 1.2 nm, in modes that hold 2.0% of the heat capacity. Half is carried by phonons that are faster than 1.5 km/s, and half by those that live longer than 0.91 ps. These medians follow whichever modes still carry the heat, so more scattering can raise them.", "By frequency, in steps of 50 cm⁻¹ from zero, the shares of the heat are 54, 22, 6, 6, 1 and 10%, with 2% above 300. By branch, counted from the lowest at each wavevector, the first 6 carry 7, 25, 24, 6, 9 and 2%, and the other 18 together 26%.", "These are the 8 modes with the largest shares of the heat on this mesh of 1,350 wavevectors, each with its number of equivalent wavevectors, its frequency, speed and lifetime, and their joint share: branch 3 at q = (0, 0, 1/9), ×2, 16 cm⁻¹, 2.6 km/s, 12 ps, 3.2%; branch 3 at q = (1/5, 0, −1/9), ×2, 23 cm⁻¹, 3.4 km/s, 4.8 ps, 2.6%; branch 2 at q = (1/5, 0, 0), ×2, 12 cm⁻¹, 1.7 km/s, 17 ps, 2.4%; branch 2 at q = (1/5, 0, −1/9), ×2, 10 cm⁻¹, 1.4 km/s, 25 ps, 2.3%; branch 2 at q = (0, 1/15, 1/9), ×4, 12 cm⁻¹, 1.5 km/s, 12 ps, 1.9%; branch 3 at q = (1/5, 0, 0), ×2, 21 cm⁻¹, 3.1 km/s, 3.9 ps, 1.7%; branch 3 at q = (0, 1/15, 1/9), ×4, 24 cm⁻¹, 2.8 km/s, 2.5 ps, 1.4%; branch 3 at q = (0, 1/15, 0), ×2, 18 cm⁻¹, 3.2 km/s, 3.2 ps, 1.3%. The modes nearest Γ also stand for the longer waves that the mesh misses, so their shares, and those of the lowest frequencies, depend on the mesh. The four-phonon rates are sampled at random, so the lifetime and share of a mode that is scattered mostly that way can be far off.", "It would be 43% higher without four-phonon scattering, the same with one isotope of each element, and the same by relaxation times, which treat every collision as resisting the flow. Tunnelling between modes gives 76% of it, or 0.60 W/(m K), which is left out of the shares of the heat above. Our own correction for the longest sound waves, which phono3py's mesh samples poorly, gives 3% of the conductivity. In grains of 100 nm, whose walls scatter every phonon, it is 0.78 W/(m K), or 99% as much. That includes 0.60 W/(m K) of tunnelling, which was calculated again with the walls' scattering added to the modes' widths. Of the heat in those grains, tunnelling aside, half is carried below 48 cm⁻¹ and nine tenths below 261, and the lowest three branches carry 54%. Tunnelling isn't calculated again for the mean values without four-phonon scattering and with one isotope of each element, but is held at 0.60 W/(m K).", "By the fitted force constants, the lowest optical mode at Γ is 46 cm⁻¹, moving the atoms mostly along a, with 96% of its kinetic energy on Pb; and the lowest mode of the waves that double the cell, at the zone-boundary point q = (1, 0, 0), is 25 cm⁻¹, moving the atoms mostly along b, with 96% of its kinetic energy on Pb. Under 40 cm⁻¹ the fit can be off by tens of cm⁻¹, and can hide a weak instability. A mode can be low because its atoms are heavy, so these shares needn't show which atom is held most loosely.", "At 600 K its phonons are strongly damped. Heat then also shifts their frequencies, which is left out, and can change the value by a third or more. The widths and the four-phonon share may be too high, and the conductivity too low, since the crystal has stiff bonds, with phonons up to 3725 cm⁻¹, and where such bonds swing, as in a molecular ion, this method can overstate four-phonon scattering. Hydrogen's zero-point motion is large, and its effect on the force constants is left out. In our test, r²SCAN gave LiH 1.5 times its measured conductivity, and NaH 3 times a pressed pellet's.", "A separate calculation of its harmonic spectrum, by frozen waves, found no imaginary mode at its own wavevectors."]}, "run_times": {"this_property": ["Drawing of randomly displaced supercells: 2 s on 4 vCPUs (AMD EPYC).", "r²SCAN+rVV10 single point, 144 runs: from 8 s (24 atoms, 9 k-points) to 20 s (40 atoms, 6 k-points) on 4 vCPUs (AMD EPYC), summing to 32 min.", "r²SCAN+rVV10 single point, 38 runs: from 6 s (32 atoms, 12 k-points) to 10 s (40 atoms, 2×2×2 k-mesh) on 16 vCPUs (AMD EPYC), summing to 5.0 min.", "r²SCAN DFPT permittivity and Born charges with their ground state (8 atoms, 72 k-points, further k-points of its own for the field's response): 13 s on 16 vCPUs (AMD EPYC).", "phono3py and FourPhonon, phonon Boltzmann transport with three-phonon scattering and randomly sampled four-phonon processes, after a fit of force constants to given forces (8 atoms, 1,350 three-phonon q-points): 6.3 min on 16 vCPUs (AMD EPYC).", "Together these used 5.2 vCPU-hours."]}}